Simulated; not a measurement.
{"formula": "K3CeNp2Se6", "space_group": "C2/m", "property": "effective masses", "method": {"name": "r²SCAN+rVV10 without spin–orbit coupling or phonons, as the bare bands' conductivity masses, averaged over each edge's carriers at 300 K", "program": "The DFT code and BoltzTraP2 26.3.1"}, "notes": ["A carrier's mass is the harmonic mean over directions.", "The distance to the next band is the least at one k-point, among the states within 0.1 eV of the edge.", "A density-of-states mass is that of one band with both spins which would hold as many carriers.", "The moments are held in their order, which a real crystal may have lost at 300 K. Another order, even of nearly the same energy, can halve or double a heavy mass.", "Values are capped at 50 mₑ. A heavier mass is only rough, and the interpolation's noise can make it far too light.", "In reality an actinide's 5f bands are much changed by spin–orbit coupling and by correlation, which are left out, so the figures for any edge that is made of them are only a rough guide.", "Coordinates of k are in the reciprocal axes of the conventional cell.", "The remaining notes are on the crystal's structure and ground state.", "r²SCAN leaves the 4f electron of trivalent Ce at the Fermi level, which can make an insulator a metal. A partly filled 4f shell has several states in r²SCAN, and a calculation can end in one that is up to 0.1 eV per atom above the lowest.", "A partly filled 5f shell has several states in r²SCAN, and a calculation can end in one that is up to 0.1 eV per atom above the lowest, with another gap and another ranking of the magnetic orders.", "The ground state's moments on neptunium are the spins alone, without the orbital moments that spin–orbit coupling brings. The real moments on neptunium, and their order, may be quite different, or they may vanish.", "r²SCAN puts the filled 5f levels of neptunium too high and the empty ones too low, so the real gap may be much wider than r²SCAN's.", "r²SCAN+rVV10 can choose the wrong magnetic order, or give one to a crystal that really has none."], "caution": "Some of these results are doubtful; see the notes after them.", "structure": {"cell": {"a": 7.496, "b": 12.969, "c": 7.95, "beta": 108.21}, "sites": [["K", "2a", 0, 0, 0], ["K", "4g", 0, 0.3343, 0], ["Ce", "2d", 0, 0.5, 0.5], ["Np", "4h", 0, 0.167, 0.5], ["Se", "4i", 0.2354, 0, 0.7129], ["Se", "8j", 0.2394, 0.3316, 0.7133]], "relaxed_in": "r²SCAN+rVV10", "starting_structure": "a calculated one from the Alexandria database"}, "values": {"electron_mass_mₑ": 0.86, "electron_masses_by_direction_mₑ": {"at 6° from the normal to the bc plane": 0.63, "at 6° from c": 0.98, "along b": 1.1}, "electron_density_of_states_mass_mₑ": 1.2, "effective_density_of_conduction_states_at_300_K_per_cm3": 3.4e+19, "conduction_bottom_at": "zone-boundary point k = (0.5, 0.5, −0.5)", "distance_to_the_next_conduction_band_of_its_spin_eV": 0.09, "distance_to_the_conduction_bottom_of_the_other_spin_eV": 0.38, "hole_mass_mₑ": "over 50", "hole_masses_by_direction_mₑ": {"along a": "over 50", "along b": "over 50", "normal to the ab plane": "over 50"}, "hole_density_of_states_mass_mₑ": 15, "effective_density_of_valence_states_at_300_K_per_cm3": 1.5e+21, "valence_top_at": "Γ", "distance_to_the_next_valence_band_of_its_spin_eV": 0.15, "distance_to_the_valence_top_of_the_other_spin_eV": 1.71}, "ground_state": {"method": "r²SCAN+rVV10", "program": "dft", "energy_above_hull_meV_per_atom": 0, "magnetic_order": "ferromagnetic", "kind_of_order_is_decided_in_this_method": false}, "notes_on_the_results": {"notes": ["The conduction band comes within 0.02 eV of its bottom at the zone-boundary point k = (0, 1, 0) too.", "The valence band comes within 0.02 eV of its top at the zone-boundary point k = (0, 1, 0) too.", "Holes, whose edge lies at Γ: 71 mₑ along a, 1100 along b and 5500 normal to the ab plane, with a harmonic mean of 200. Their band comes within 0.02 eV of that edge at the zone-boundary point k = (0, 1, 0), where the gap counts as direct. Their density-of-states mass, that of one band with both spins which would hold as many carriers as all their valleys do, is 15.2 mₑ. At the edge's own wavevector, the next band of its spin lies 0.15 eV lower. Among the states within 0.1 eV of the edge, that vertical distance is no smaller. The other spin's edge lies about 1.71 eV lower.", "HSE06 puts the conduction bottom at zone-boundary point k = (0, 1, 0), so the electrons' masses may differ from these.", "The gap of these bands, 0.80 eV, is well under HSE06's, 1.66, so their edges may be other states than the real ones, or have other shapes.", "The conduction band may be cerium's 4f, which r²SCAN misplaces.", "The remaining notes are on the crystal's structure and ground state.", "The magnetic order is undecided, since the runs disagree on how the lowest states rank.", "The magnetic order is in doubt, since the runs that ranked the orders may have filled the orbitals differently."], "on_the_method": {"known_error": "We have no test on magnets or on bands as narrow as its holes', whose masses depend strongly on the functional, and whose real carriers often hop as small polarons."}}, "run_times": {"this_property": ["r²SCAN+rVV10 single point with band energies, 5 runs (12 atoms, 5×5×5 k-mesh, spin-polarised): from 4.7 min (bands at 259 k-points) to 12 min (bands at 320 k-points) on 16 vCPUs, summing to 43 min.", "BoltzTraP2, band interpolation and Boltzmann transport (12 atoms, 11 bands, 541 irreducible k-points): 5 s on 4 vCPUs (AMD EPYC).", "Together these used 11 vCPU-hours."]}}